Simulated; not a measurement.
{"formula": "BN", "space_group": "P6_3/mmc", "property": "point defect", "of": {"defect": "Ag on B's site"}, "method": {"name": "DD-RSH-CAM supercell at one k-point, with the atoms relaxed from where r²SCAN+rVV10 left them after a search in PBEsol, and corrected for its size", "program": "VASP 6.6.1, with our DFT code for the band gap and the permittivities, and pydefect 0.10.1 for the correction", "known_error": "Only four levels of V to Ni in semiconductors were checked, which were 0.5 eV from measured ones on average and up to 1.2; those tests had no relaxation in the hybrid and no 4d or 5d guest. This method failed a later check on impurities of many sorts, though it would have passed without the cases in Ge. It missed 6 of 24 measured levels, and we allowed at most a fifth. With each missed one put at a band edge, it was off by 19% of the gap on average, and a guess of mid-gap by 28%. That leaves out 82 more, which it hadn't settled or hadn't been run for. Of the 17 in hosts other than Ge it missed 3, and was off by 14%, against that guess's 25%."}, "notes": ["Charges from +2 to −4 were calculated, in a supercell of 96 atoms whose images lie 9.9 Å apart. There, at one mean-value k-point, away from Γ, VASP relaxed 24 defect structures with PBEsol, and then, with r²SCAN+rVV10, the best at each charge that the defect held. A relaxation stops, often at its first step in the second functional, once it is predicted to gain under 4 meV more in the first or 8 meV in the second, and that gain is counted. One that runs out of steps may have up to 50 meV left. The size correction (after Kumagai and Oba) uses a static permittivity of 3.2 to 6.3 by axis.", "Each charge's spin was chosen at a k-point that splits degenerate levels, and in PBEsol unless another came close there, so a higher one may be the true one. Only the nearest neighbours are listed, so longer bonds may be left out.", "The remaining notes are on the crystal's structure and ground state.", "The gap in r²SCAN+rVV10 is typically 20 to 30% too narrow, by our tests."], "caution": "Some of these results are doubtful; see the notes after them.", "values": {"stable_charges": null, "transition_levels": null}, "structure": {"cell": {"a": 2.501, "c": 6.526}, "sites": [["B", "2c", "1/3", "2/3", 0.25], ["N", "2d", "1/3", "2/3", 0.75]], "relaxed_in": "r²SCAN+rVV10", "starting_structure": "a measured one from the Crystallography Open Database"}, "ground_state": {"method": "r²SCAN+rVV10", "program": "our DFT code", "energy_above_hull_meV_per_atom": 0, "magnetic_order": "none"}, "notes_on_the_results": {"notes": ["The defect's levels aren't settled, since at a charge of −4 the whole cell rearranged. Started from the same rearrangement, the perfect supercell gains nothing that matters in PBEsol, so the rearrangement is the defect's own, and reaches too far for this cell. The study goes on without counting those runs of the defect, so none of the numbers below is settled. That leaves no calculated state at a charge of −4, though one there may be stable. It may lie far lower, so any formation energy below may be far too high, and any charge beyond those that were calculated is a guess.", "VASP then relaxed the perfect cell and nine of the defect's structures in DD-RSH-CAM, on the same lattice but without dispersion forces. The perfect cell's atoms hardly moved. The valence-band top is the perfect cell's highest level, moved by r²SCAN's step from its k-point to the true top, and the gap of 6.7 eV is DD-RSH-CAM's by our DFT code. DD-RSH-CAM's share of exact exchange falls from 100% at short range to 26% at long range, which is the inverse of the crystal's electronic permittivity, and is half way between at 0.3 Å.", "As the Fermi level rises through the gap, the defect's charge goes from +1 to 0, then −1, then −2. (+1/0) lies 0.97 eV above the valence-band top and 5.77 eV below the conduction-band bottom. (0/−1) lies 3.58 eV above the valence-band top and 3.16 eV below the conduction-band bottom. (−1/−2) lies 4.63 eV above the valence-band top and 2.11 eV below the conduction-band bottom.", "Counting from the valence-band top, the study from r²SCAN+rVV10's energies, in HSE06's gap of 5.5 eV, has (+1/0) at 0.61 eV; (0/−1) unsettled at 2.62 eV; (−1/−2) at 4.41 eV. That puts (+1/0) 4.91 eV and (−1/−2) 1.10 eV below HSE06's conduction-band bottom. That study's energy at a charge of −1 isn't plain r²SCAN's, whose self-interaction tends to spread a carrier. The trapped hole's energy is taken from its orbital, as calculated in the same structure without that carrier.", "At a charge of −2, it has 4 N at 2.18 to 2.29 Å and 2 B at 2.61 to 2.66 Å, where B had 3 N at 1.44 Å, and lies 1.1 Å off the site. At a charge of −1, with one unpaired electron and 59% of the atoms' spin on one N, it has 4 N at 2.16 to 2.26 Å and 2 B at 2.54 to 2.61 Å, where B had 3 N at 1.44 Å, and lies 1.3 Å off the site. At a charge of 0, with two unpaired electrons and 85% of the atoms' spin on three N and one Ag, it has 4 N at 2.13 to 2.26 Å, where B had 3 N at 1.44 Å, and lies 1.3 Å off the site. At a charge of +1, with one unpaired electron and 81% of the atoms' spin on three N, it has 4 N at 2.14 to 2.24 Å and 1 B at 2.53 Å, where B had 3 N at 1.44 Å, and lies 1.3 Å off the site.", "The defect's own relaxation in DD-RSH-CAM gained 0.37 eV at +2, 0.24 eV at +1, 0.04 eV at 0, 0.06 eV at −1, 0.08 eV at −2 and 0.11 eV at −3. With self-interaction taken out, the study in r²SCAN traps a hole 4.41 eV from the valence-band top, at a charge of −1. Methods can differ by half an eV or more on such a carrier, even on one structure.", "At a charge of −1 the defect can capture a hole from the valence-band top, which frees 3.58 eV. Its luminescence isn't settled, since its levels aren't, so these numbers are only for information. The atoms then move, by 1.9 amu^½ Å in mass-weighted distance, and give 0.45 eV to phonons, so the emission peaks at 3.13 eV. Of that relaxation, 0.13 eV is the correction for the cell's size, mostly for the ions' polarisation beyond it. The motion and its forces are only those within the cell. By the forces that set off that motion, the phonons' mean energy is 139 meV, and so the Huang–Rhys factor is 3.2. That makes the band 0.59 eV wide at half its height in the cold, and 0.59 eV at 300 K. The two states' parabolas cross 5.4 eV up, which is the classical barrier to capture without light. Any error in DD-RSH-CAM's gap passes into these energies.", "At a charge of −4 at least one starting structure didn't settle, or rearranged the whole cell, and is left out. Where Ag has a partly filled d or f shell, its levels are less sure, since its starting structures and spins come from semilocal functionals, and a hybrid too can misplace such a shell.", "These further numbers aren't settled. A state at a charge of −4 isn't counted, since the whole cell rearranged before the hybrid's own relaxation. If it is counted, then by DD-RSH-CAM's own states, at +2, +1, 0, −1, −2, −3 and −4, the uncounted state at a charge of −4 misses being stable by 2.23 eV.", "No functional gave this defect settled charges or levels, so there are none to compare.", "Across a series of dopants on B's site in this crystal, r²SCAN+rVV10, HSE06 and DD-RSH-CAM mostly agree on the trend of the levels that all three give as values. Among 12 dopants, 66 pairs of those levels have the same charges and lie at least 5% of the gap apart in some functional, and all three put 54 of these pairs in the same order. That leaves out any level that one of them doesn't settle, on which they may agree less. On whether a dopant can turn positive, negative, both or neither anywhere in the gap, they agree for 9 of the 9 whose stable charges all three give."]}, "run_times": {"this_property": ["Our DFT code, r²SCAN DFPT permittivity and Born charges with their ground state (4 atoms, 324 k-points, further k-points of its own for the field's response): 16 s on 4 vCPUs (Intel Xeon).", "Our DFT code, RPA@r²SCAN dielectric matrix at one q-point with its ground state (4 atoms, 18 k-points, 317 empty bands, 150 eV screening cutoff): 2 s on 4 vCPUs (AMD EPYC).", "Our DFT code, DD-RSH-CAM single point (4 atoms, 192 k-points): 3 s on 16 vCPUs (AMD EPYC).", "Our DFT code, DD-RSH-CAM's screened stand-in single point with band energies (4 atoms, 192 k-points, bands at 6 k-points): 11 s on 16 vCPUs (AMD EPYC).", "Our DFT code, r²SCAN single point, 2 runs (4 atoms): 3 s (324 k-points) and 7 s (1,350 k-points) on 4 vCPUs.", "Our DFT code, r²SCAN single point with band energies, 4 runs (4 atoms): from 2 s (720 k-points, bands at 4 k-points) to 4 s (324 k-points, bands at 140 k-points) on 4 vCPUs, summing to 12 s.", "Our DFT code, HSE06 single point with band energies (4 atoms, 192 k-points, bands at 6 k-points): 12 s on 16 vCPUs (AMD EPYC).", "Our DFT code, r²SCAN DFPT Γ-point phonons, permittivity and Born charges with their ground state (4 atoms, 324 k-points, further k-points of its own for the field's response): 8 s on 4 vCPUs (Intel Xeon 6975P-C).", "pydefect, finite-size charge corrections, 41 runs: 2 to 9 s each on 4 vCPUs, summing to 2.2 min.", "Its runs, timed or not, include those on the perfect crystal, and the semilocal search for the defect's structures."]}}